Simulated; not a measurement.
{"formula": "C9H14Br2O2", "space_group": "P-1", "property": "band gap under pressure", "method": {"name": "r²SCAN+rVV10, from cells of slightly less and more volume with the shape and atoms relaxed, at 0 K", "program": "dft", "known_error": "In our tests of r²SCAN on nine mostly stiff crystals without moments, the gap's dE/d ln V was on average 1.0 eV from the measured one and its dE/dP 7 meV per GPa, though a soft crystal's error per GPa can be many times that."}, "notes": ["Its molecules, chains or layers are only weakly bound to one another, so the modulus, and any slope per GPa, is rough.", "The remaining notes are on the crystal's structure and ground state.", "In a crystal of molecules, the gap in r²SCAN+rVV10 was typically 35 to 45% narrower than by G₀W₀ in our tests."], "caution": "Some of these results are doubtful; see the notes after them.", "structure": {"cell": {"a": 6.93, "b": 8.668, "c": 9.423, "alpha": 96.39, "beta": 97.9, "gamma": 110.42}, "sites": [["C", "2i", 0.0051, 0.1647, 0.2688], ["C", "2i", 0.0387, 0.2745, 0.415], ["C", "2i", 0.1414, 0.3311, 0.1011], ["C", "2i", 0.1368, 0.2553, 0.9472], ["C", "2i", 0.1691, 0.8217, 0.842], ["C", "2i", 0.1624, 0.7456, 0.5298], ["C", "2i", 0.3027, 0.5062, 0.1469], ["C", "2i", 0.3075, 0.7005, 0.6408], ["C", "2i", 0.3601, 0.8116, 0.7869], ["H", "2i", 0.022, 0.964, 0.7172], ["H", "2i", 0.0104, 0.1329, 0.9156], ["H", "2i", 0.1231, 0.4045, 0.4074], ["H", "2i", 0.1116, 0.3367, 0.8722], ["H", "2i", 0.1267, 0.6651, 0.4242], ["H", "2i", 0.2163, 0.9238, 0.9346], ["H", "2i", 0.2386, 0.874, 0.5127], ["H", "2i", 0.2299, 0.572, 0.6588], ["H", "2i", 0.2675, 0.5869, 0.0747], ["H", "2i", 0.2852, 0.2405, 0.9384], ["H", "2i", 0.3037, 0.5558, 0.2587], ["H", "2i", 0.4586, 0.5055, 0.141], ["H", "2i", 0.4576, 0.7771, 0.8683], ["H", "2i", 0.4508, 0.7061, 0.6025], ["O", "2i", 0.0603, 0.6661, 0.8845], ["O", "2i", 0.1805, 0.2231, 0.1991], ["Br", "2i", 0.2359, 0.226, 0.5595], ["Br", "2i", 0.4601, 0.956, 0.2239]], "relaxed_in": "r²SCAN+rVV10", "starting_structure": "a measured one from the Crystallography Open Database"}, "values": {"gap_slope_with_pressure_meV_per_GPa": -4.4, "gap_slope_with_log_volume_eV": 0.05, "least_direct_gap_slope_with_log_volume_eV": 0.1, "hydrostatic_bulk_modulus_GPa": 11.4}, "ground_state": {"method": "r²SCAN+rVV10", "program": "dft", "energy_above_hull_meV_per_atom": 152, "band_gap_eV": 4.84, "magnetic_order": "none"}, "notes_on_the_results": {"notes": ["With 2% less and more volume (steps of 0.02 in ln V), and the shape and atoms relaxed, the pressure changes by +0.25 and −0.21 GPa, which is a bulk modulus of 11.4 GPa. Each 1% of volume changes a by 0.34%, b by 0.40% and c by 0.31%, and the angles too.", "The r²SCAN+rVV10 gap changes by −1 meV when squeezed and by +1 meV when stretched, so dE/d ln V is 0.05 eV and dE/dP is −4.4 meV per GPa.", "The least direct gap changes by −2 meV when squeezed and by +2 meV when stretched, so its dE/d ln V is 0.10 eV and its dE/dP is −9.0 meV per GPa.", "A slope of under 1 eV in the volume is within the method's error, so even its sign is unsure.", "The remaining notes are on the crystal's structure and ground state.", "Its volume ends 7% smaller than in the measured structure from which it began. The calculation leaves out thermal and zero-point expansion."]}, "run_times": {"this_property": ["r²SCAN+rVV10 relaxation in a fixed cell, 11 runs (54 atoms, 80 k-points): from 20 s (1 step) to 88 s (7 steps) on 16 vCPUs (Intel Xeon), summing to 9.9 min.", "r²SCAN+rVV10 single point with band energies, 3 runs (54 atoms, 24 k-points, bands at 49 k-points): 17 to 23 s each on 16 vCPUs (Intel Xeon), summing to 58 s.", "Together these used 2.9 vCPU-hours."]}}